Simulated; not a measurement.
{"material": "amorphous Zn₄₉Zr₂₈Ga₁₆Sn₇ oxide", "nominal_atomic_percent": {"Ga": 6.58, "O": 58.85, "Sn": 2.88, "Zn": 20.16, "Zr": 11.52}, "how_its_cells_were_made": "The learned potential PET-MAD-S 1.6 cooled 6 melts of about 100 atoms (starting temperature 3100 to 3800 K) at 68 to 83 K/ps, with its pressure corrected to DFT's, to 45% of their starting temperature, and then to 300 K in a few ps. VASP, in r²SCAN+rVV10 without spin, then relaxed each glass's atoms and volume at 0 K. Springs kept the hot anions from pairing. So fast a quench leaves more disorder than a real glass has, and the composition may really crystallise or unmix.", "cell": "Number 1 of 6. One cell's values scatter about the glass's.", "atoms_in_the_cell": {"Ga": 6, "O": 59, "Sn": 3, "Zn": 20, "Zr": 12}, "structure": {"method": "A learned potential's quench, last relaxed in r²SCAN+rVV10 by our DFT code.", "cubic_cell_side_angstrom": 10.673, "positions_angstrom": {"Ga": [[5.06, 6.36, 9.28], [5.49, 9.28, 8.72], [8.21, 4.8, 8.13], [10.58, 7.1, 8.43], [8.28, 2.45, 5.54], [0.17, 8.56, 0.63]], "O": [[10.29, 8.68, 7.46], [3.69, 9.65, 8.43], [2.44, 2.14, 0.35], [6.61, 5.29, 7.48], [4.7, 3.87, 3.52], [4.43, 6.53, 2.41], [10.58, 1.19, 9.96], [10.15, 3.09, 1.08], [1.71, 4.33, 6.16], [10.02, 5.85, 2.36], [3.88, 5.08, 8.6], [5.31, 8.33, 5.05], [7.94, 2.27, 10.42], [1.76, 5.13, 0.41], [5.44, 7.58, 7.98], [6.6, 2.7, 6.42], [9.89, 1.42, 2.97], [3.98, 0.96, 2.55], [1.46, 7.7, 1.75], [7.67, 8.15, 6.38], [8.55, 10.6, 9.02], [2.29, 6.38, 4.35], [2.88, 9.28, 3.81], [7.04, 5.67, 4.59], [8.82, 2.99, 7.93], [3.48, 2.55, 8.42], [5.78, 0.51, 4.81], [6.25, 9.14, 10.41], [4.32, 4.03, 0.43], [7.15, 6.99, 2.06], [8.64, 4.76, 9.95], [3.83, 2.71, 5.89], [0.99, 9.29, 9.78], [9.66, 3.62, 5.02], [7.6, 0.26, 1.57], [10.05, 7.11, 10.19], [9.61, 5.81, 7.53], [7.64, 4.38, 1.75], [8.33, 9.56, 4.15], [6.26, 10.5, 7.58], [5.9, 2.3, 1.49], [8.46, 0.8, 6.4], [3.91, 7.33, 10.4], [1.61, 0.69, 7.93], [6.12, 3.2, 8.88], [1.26, 1.33, 5.3], [9.06, 8.55, 1.28], [7.49, 2.5, 3.86], [4.4, 5.5, 6.01], [1.7, 6.91, 8.13], [5.28, 0.88, 9.76], [0.61, 10.19, 1.7], [3.52, 10.2, 0.45], [5.52, 9.3, 2.33], [6.41, 5.9, 10.44], [0.95, 3.53, 8.74], [10.05, 6.45, 4.92], [0.21, 8.92, 4.38], [1.89, 3.48, 3.06]], "Sn": [[0.66, 7.13, 3.53], [9.86, 3.04, 9.74], [2.66, 3.9, 9.82]], "Zn": [[3.09, 4.54, 4.54], [3.87, 7.51, 4.01], [8.13, 9.78, 0.03], [1.57, 10.25, 4.78], [9.5, 8.18, 5.73], [9.83, 10.16, 3.09], [0.64, 1.35, 1.09], [8.77, 5.2, 3.95], [5.44, 7.71, 1.08], [10.6, 4.97, 6.15], [4.6, 10.1, 3.91], [5.57, 2.39, 4.53], [2.64, 8.22, 9.19], [2.96, 6.38, 1.18], [2.5, 9.72, 1.96], [6.0, 5.41, 2.96], [0.65, 4.43, 1.8], [2.75, 5.93, 6.94], [0.41, 2.53, 4.02], [7.38, 8.79, 2.73]], "Zr": [[6.41, 3.8, 0.1], [8.22, 2.17, 2.01], [8.54, 6.27, 0.83], [10.56, 10.41, 8.51], [3.72, 2.83, 2.05], [7.24, 1.45, 8.4], [5.05, 3.78, 7.22], [7.1, 10.04, 5.73], [5.49, 0.25, 1.07], [6.2, 6.81, 6.05], [3.24, 0.63, 9.46], [2.06, 2.42, 6.83]]}}, "density": {"method": "The volume that VASP's r²SCAN+rVV10 gave after the learned potential's quench.", "known_error": "It was 4% from the measured density (root mean square) in 45 oxide glasses and dense films.", "g_per_cm3": 5.63}, "thermal_conductivity": {"method": "Calculated by the harmonic theory of Allen and Feldman, in r²SCAN+rVV10 without spin, by our plane-wave PAW DFT code. That relaxed the cell's atoms again at its volume, to 0.003 eV/Å, and found its force constants by perturbation theory, at 500 eV and Γ. They were interpolated to 4×4×4 wavevectors, with the long-ranged forces of the Born charges. A mode's diffusivity sums its couplings to the others by the heat flux, and we gave that sum's delta function a Gaussian's standard deviation of 1 meV, which is four spacings of the lower half of the modes. The modes have Bose–Einstein statistics, and the structure is frozen at every temperature. Anharmonicity, the long free paths of sound waves, any electrons' heat and a film's interfaces are left out.", "known_error": "It usually reads low, and it failed its check on films. For about 55 bulk oxide glasses at room temperature, it gave a median 0.8 of the measured value, and 0.65 to 1.1 for eight in ten. About a quarter of those were measured as diffusivities, which we multiplied by our own heat capacities. For 19 oxide and nitride films the median was 0.8 too, but that range was 0.5 to 1.6, and it predicted the changes between one laboratory's films no better than assuming none. In–Zn and In–Ga–Zn oxides read 0.45 to 0.75, and no oxide of Hf or Zr could be checked. Other temperatures are nearly unchecked, and the cold values can be much lower still, as Si₃N₄'s was at 100 K.", "at_300_k_w_per_m_k": 0.897, "along_x_y_and_z_at_300_k_w_per_m_k": [0.875, 0.944, 0.87], "by_temperature_w_per_m_k": {"100 K": 0.482, "150 K": 0.647, "200 K": 0.762, "250 K": 0.841, "300 K": 0.897, "400 K": 0.964, "500 K": 1.0, "600 K": 1.02}}, "dielectric_response": {"method": "Perturbation theory in r²SCAN+rVV10 by our DFT code, on a shifted 2×2×2 mesh, with the ions' part from the harmonic modes at Γ. One soft mode can dominate that part in a cell.", "known_error": "These weren't themselves checked against measurements. In 356 oxide cells both constants were a median 2% above those of a method in VASP, whose static constant erred by about 25% against measured oxides. That one was 1.6 to 1.8 times too high for five of nine films with much La or Zr, and only 0.4 to 0.6 of the four highest measured constants, those of Nb₂O₅, SrTa₂O₆, LaLuO₃ and a bismuth borate.", "electronic_dielectric_constant": 4.23, "static_dielectric_constant": 18.2, "mean_born_charges_e": {"Ga": 3.02, "O": -2.25, "Sn": 3.96, "Zn": 2.2, "Zr": 4.92}}, "run_times": ["r²SCAN+rVV10 relaxation, perturbation theory with a field and Allen–Feldman sums in our DFT code (100 atoms): 588 s on 16 vCPUs (AMD EPYC)."]}